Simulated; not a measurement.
{"formula": "PbZn(SeO4)2", "space_group": "R-3", "property": "relaxed structure and formation energy", "method": {"name": "r²SCAN", "program": "dft", "known_error": "On oxides and halides in our tests, it missed measured formation enthalpies by 0.07 eV per atom and volumes by 1% on average. Its competing phases and elements may have used any of our builds. Put on one zero, their energies agreed within 0.13 meV per atom in nine of ten, but about one magnetic run in fifty ended in another state."}, "notes": ["A learned potential took the relaxation's first steps, and DFT finished it. No distortion of lower symmetry was looked for, except any that an order of spins or orbitals brings, so the crystal may be unstable against one.", "The values with spin–orbit coupling rest on a further run, with no atom moved. All the others leave it out. In our tests on four compounds of Pb, formation energies lay 0.12 eV per atom below measured enthalpies on average without the coupling, and 0.03 below with it.", "The hull is built from a list of measured and predicted phases of these elements, in the same method. Most of those were relaxed by a learned potential and then loosely by DFT, which in a few left the potential's cell as it was.", "Without spin–orbit coupling, which lowers free atoms of Tl, Pb, Bi and Po, the cohesive energy is too high.", "A label such as O1 counts that element's sites, in the structure's order.", "The formation energy is relative to fcc Pb, hcp Zn, trigonal Se and O₂ molecules.", "Our list of phases has no other structure of this formula, so none was compared.", "The gap in r²SCAN is typically 20 to 30% too narrow, by our tests.", "With spin–orbit coupling a gap in r²SCAN is usually too narrow, so it needn't be nearer the real one than the gap without."], "values": {"formation_energy_eV_per_atom": -0.999, "energy_above_hull_meV_per_atom": 40, "cohesive_energy_eV_per_atom": 3.67, "band_gap_eV": 3.94, "gap_is_direct": false, "least_direct_gap_eV": 4.09, "density_g_per_cm3": 5.97, "volume_Å3_per_atom": 12.95, "magnetic_order": "none", "formation_energy_with_spin_orbit_eV_per_atom": -0.966, "band_gap_with_spin_orbit_eV": 3.68, "least_direct_gap_with_spin_orbit_eV": 3.82, "dimensions_of_bonding": 3, "is_polar": false, "nearest_neighbours_Å": {"Se–O": 1.65, "Zn–O": 2.09, "Pb–O": 2.88}, "neighbours": {"Pb": "12 O (6 at 2.88 and 6 at 2.94 Å) [PbO₁₂ cuboctahedron]", "Zn": "6 O at 2.09 Å [ZnO₆ octahedron]", "Se": "4 O at 1.65 Å [SeO₄ tetrahedron, angles 106 to 112°]", "O1": "1 Se at 1.65 Å and 3 Pb at 2.88 Å", "O2": "1 Se at 1.65 Å, 1 Zn at 2.09 Å (Se–O–Zn 126°) and 1 Pb at 2.94 Å"}, "lowest_mixture_of_other_formulas": [{"formula": "PbSeO4", "space_group": "P2_1/c", "share_of_atoms": 0.5, "formation_energy_eV_per_atom": -1.043, "structure_is_from": "the Materials Project"}, {"formula": "ZnSeO4", "space_group": "Pnma", "share_of_atoms": 0.5, "formation_energy_eV_per_atom": -1.035, "structure_is_from": "the Materials Project"}], "energy_above_that_mixture_meV_per_atom": 40}, "structure": {"cell": {"a": 4.966, "c": 21.829}, "sites": [["Pb", "3a", 0, 0, 0], ["Zn", "3b", 0, 0, 0.5], ["Se", "6c", 0, 0, 0.2449], ["O", "6c", 0, 0, 0.3207], ["O", "18f", 0.003, 0.3203, 0.2238]], "relaxed_in": "r²SCAN", "before_relaxation": {"source": "a calculated one from the Alexandria database", "space_group": "R-3", "cell": {"a": 5.041, "c": 22.423}, "sites": [["Pb", "3a", 0, 0, 0], ["Zn", "3b", 0, 0, 0.5], ["Se", "6c", 0, 0, 0.2446], ["O", "6c", 0, 0, 0.3196], ["O", "18f", 0.0039, 0.3219, 0.2237]]}}, "notes_on_the_results": {"notes": ["Through its 12 O, Pb shares edges with 6 Pb and 6 Se, and corners with 6 Zn. Through its 6 O, Zn shares corners with 6 Pb and 6 Se. Through its 4 O, Se shares edges with 3 Pb, and corners with 3 Zn.", "No moments survive from a start with parallel spins.", "The band gap is indirect, from a point near k = (0.33, −0.05, 1) to the zone-boundary point k = (0, 0, 1.5). The least direct gap lies at the zone-boundary point k = (0, 0, 1.5). Here k is in the reciprocal axes of the conventional cell."]}, "run_times": {"relaxation_and_ground_state": ["The learned potential PET-MAD, first guess at the structure, which DFT may not use (12 atoms): 9 s on 4 vCPUs (AMD EPYC).", "r²SCAN single point, 2 runs (12 atoms): 6 s (49 k-points) and 11 s (81 k-points, spin-polarised) on 4 vCPUs (Intel Xeon).", "r²SCAN relaxation (12 atoms, 81 k-points, 6 steps): 15 s on 4 vCPUs (Intel Xeon).", "r²SCAN relaxation (12 atoms, 256 k-points, 2 steps): 8 s on 16 vCPUs (Intel Xeon).", "r²SCAN single point with band energies, 2 runs (12 atoms, 81 k-points): 13 s (bands at 51 k-points) and 15 s (bands at 79 k-points) on 4 vCPUs (Intel Xeon).", "r²SCAN+SOC single point with band energies, 2 runs (12 atoms, 49 k-points): 6 s (bands at 9 k-points) and 10 s (with a search for the band edges over many further k-points) on 16 vCPUs (Intel Xeon).", "Together these used 11 vCPU-minutes."]}}